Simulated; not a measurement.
{"formula": "CsCuCl3", "space_group": "C2/m", "property": "band gap and magnetic moments under pressure", "method": {"name": "r²SCAN+rVV10, from cells of slightly less and more volume with the shape and atoms relaxed, at 0 K", "program": "dft", "known_error": "In our tests of r²SCAN on nine mostly stiff crystals without moments, the gap's dE/d ln V was on average 1.0 eV from the measured one and its dE/dP 7 meV per GPa, though a soft crystal's error per GPa can be many times that, and those tests say nothing of a magnet's slopes."}, "notes": ["The remaining notes are on the crystal's structure and ground state.", "Without a U, the gap in r²SCAN+rVV10 of a compound with moments on an open d shell can be several times too narrow.", "r²SCAN+rVV10 can choose the wrong magnetic order, or give one to a crystal that really has none."], "caution": "Some of these results are doubtful; see the notes after them.", "values": {"gap_slope_with_pressure_meV_per_GPa": -42.5, "gap_slope_with_log_volume_eV": 0.86, "least_direct_gap_slope_with_log_volume_eV": 0.73, "log_moment_slope_with_log_volume": 0.03, "hydrostatic_bulk_modulus_GPa": 20.3}, "measured": ["Measured on CsCuCl3 (distorted hexagonal perovskite, P6522): bulk modulus 17 GPa (300 K, synchrotron powder XRD in diamond anvil cell)."], "structure": {"cell": {"a": 12.328, "b": 7.062, "c": 6.015, "beta": 93.5}, "sites": [["Cs", "4i", 0.3326, 0, 0.2472], ["Cu", "2a", 0, 0, 0], ["Cu", "2c", 0, 0, 0.5], ["Cl", "4i", 0.1601, 0, 0.7098], ["Cl", "8j", 0.0768, 0.2328, 0.2321]], "relaxed_in": "r²SCAN+rVV10", "starting_structure": "a calculated one from the Materials Project"}, "ground_state": {"method": "r²SCAN+rVV10", "program": "dft", "energy_above_hull_meV_per_atom": 6, "band_gap_eV": 0.59, "magnetic_order": "ferromagnetic"}, "notes_on_the_results": {"notes": ["With 2% less and more volume (steps of 0.02 in ln V), and the shape and atoms relaxed, in the same magnetic order, the pressure changes by +0.43 and −0.38 GPa, which is a bulk modulus of 20.3 GPa. Each 1% of volume changes a by 0.33%, b by 0.33% and c by 0.33%, and the angles too.", "The r²SCAN+rVV10 gap changes by −17 meV when squeezed and by +17 meV when stretched, so dE/d ln V is 0.86 eV and dE/dP is −42.5 meV per GPa.", "The least direct gap changes by −14 meV when squeezed and by +15 meV when stretched, so its dE/d ln V is 0.73 eV and its dE/dP is −35.8 meV per GPa.", "The integral of the spin density's size, which is 0.22 μB per atom, changes by −0.05% when squeezed and by +0.05% when stretched, so d ln m/d ln V is 0.03. The net moment doesn't change.", "Its elastic constants didn't settle whether the structure is mechanically stable, and these results are for it with its symmetry kept.", "A slope of under 1 eV in the volume is within the method's error, so even its sign is unsure.", "The remaining notes are on the crystal's structure and ground state.", "The crystal's relaxation began in space group P6_3mc with 10 atoms in the primitive cell, and didn't keep that symmetry.", "The crystal lies 6 meV per atom above another structure of this formula, a measured one (COD 1539944) in space group P6_122."]}, "run_times": {"this_property": ["r²SCAN+rVV10 relaxation in a fixed cell, 9 runs (20 atoms, 81 k-points, spin-polarised): from 21 s (1 step) to 77 s (5 steps) on 16 vCPUs, summing to 6.5 min.", "r²SCAN+rVV10 single point, 3 runs (10 atoms, spin-polarised): from 12 s (144 k-points) to 14 s (160 k-points) on 16 vCPUs (AMD EPYC), summing to 39 s.", "r²SCAN+rVV10 single point with band energies, 3 runs (10 atoms, spin-polarised): from 15 s (160 k-points, bands at 44 k-points) to 36 s (144 k-points, bands at 55 k-points) on 16 vCPUs (AMD EPYC), summing to 68 s.", "Together these used 2.2 vCPU-hours."]}}